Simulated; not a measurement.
{"formula": "EuBN2", "space_group": "R-3c", "property": "surface energy and work function", "of": {"face": "(0 1 -1 2)", "termination": "Eu, with N at 0.68 Å beneath it as cut"}, "method": {"name": "r²SCAN on a slab", "program": "dft", "known_error": "In our r²SCAN tests on four faces of Fe and Ni, work functions were 0.25 to 1.0 eV too low, and Fe's mean surface energy matched measurement; other magnets' are untested."}, "notes": ["The slab was started in the crystal's magnetic order, and no other was tried at the face.", "Its f electrons can settle in other orbitals than the crystal's, which isn't checked directly. In our tests that moved a metal's surface energy by about 0.1 J/m², and made an oxide's far too high.", "The surface stress is rough: in our test on one face of a metal, it went from 0.8 to 1.9 N/m with the mesh and the thickness.", "The moments are sizes, for each element's outermost atoms, however deep those lie. Each is within a sphere whose radius is about 0.4 of its atom's shortest bond, so a change in that bond at the face changes the value by that alone.", "The slab is bare and stoichiometric. A learned potential (PET-OMat) chose its cut and starting positions, from which r²SCAN relaxed it. A reconstruction may have been missed, and no other thickness was tried.", "The remaining notes are on the crystal's structure and ground state.", "r²SCAN can make the volume of a compound of divalent Eu 5% too small. It also binds trivalent Eu too weakly, by about 0.6 eV for each Eu atom beyond its usual error, in our test against measurement.", "r²SCAN can choose the wrong magnetic order in a metal."], "caution": "The crystal's structure or ground state is in some doubt; see the notes after the results.", "structure": {"cell": {"a": 11.944, "c": 6.933}, "sites": [["Eu", "18e", 0.4499, 0, 0.25], ["B", "18e", 0.1214, 0, 0.25], ["N", "18e", 0.2435, 0, 0.25], ["N", "18e", 0.8762, 0, 0.25]], "relaxed_in": "r²SCAN", "starting_structure": "a measured one from the Crystallography Open Database", "slab": {"atoms": 96, "thickness_A": 13.1, "surface_cell": {"a": 7.27, "b": 11.94, "gamma": 90.0}}}, "values": {"surface_energy_J_per_m2": 1.17, "work_function_eV": 3.14, "tensile_surface_stress_averaged_over_directions_N_per_m": 1.0, "outer_atoms_move_out_from_slab_middle_A": {"Eu": -0.23}, "moment_within_spheres_of_topmost_atoms_μB": {"Eu": 6.32}, "their_moment_within_spheres_in_the_crystal_μB": {"Eu": 6.2}}, "ground_state": {"method": "r²SCAN", "program": "dft", "energy_above_hull_meV_per_atom": 0, "magnetic_order": "ferromagnetic"}, "notes_on_the_results": {"notes": ["The cut breaks 18.4 Eu–N (2.46 to 2.63 Å) and 16.1 Eu–Eu (3.34 to 3.69 Å) bonds per nm², besides 13.8 Eu–B (2.81 to 3.19 Å) contacts, for the two new faces together.", "The remaining notes are on the crystal's structure and ground state.", "Learned potentials relaxed some other structures of this formula and put them higher, and DFT didn't calculate them, so one may still be lower.", "Its Eu has a moment of about 6 μB, which marks it as trivalent, or nearly so. The real trivalent ion has no moment in its ground state, since its orbital moment, which is left out here, cancels its spin. r²SCAN also puts its one empty majority-spin 4f level at or just above the Fermi level, which closes any real gap or makes it far too narrow.", "r²SCAN puts europium's filled 4f states too high, which often closes a gap, and then makes its magnetic order unreliable. In that functional the crystal's electrons nearly fill whole bands, so the real one may well be a semiconductor."]}, "run_times": {"this_property": ["The learned potential PET-OMat, first guess at the structure, which DFT may not use (24 atoms): 11 s on 4 vCPUs (AMD EPYC).", "The learned potential PET-OMat, screening and relaxations of candidate slabs, 4 runs: from 2.5 min (at most 96 atoms, 1 face) to 5.3 min (at most 186 atoms, 4 faces) on 16 vCPUs, summing to 16 min.", "r²SCAN relaxation in a fixed cell, 3 runs (spin-polarised, cell with vacuum): from 82 s (48 atoms, 30 k-points, 5 steps) to 3.5 min (96 atoms, 20 k-points, 5 steps) on 16 vCPUs (AMD EPYC), summing to 6.3 min.", "r²SCAN single point, 6 runs (spin-polarised): from 65 s (24 atoms, 768 k-points) to 4.2 min (96 atoms, 40 k-points, cell with vacuum) on 16 vCPUs (AMD EPYC), summing to 14 min.", "Together these used 9.6 vCPU-hours.", "These runs were for 3 cuts of its faces together."]}}